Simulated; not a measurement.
{"formula": "NiMn(OH)2Cl2", "space_group": "P3m1", "property": "magnetic ground state among collinear orders", "method": {"name": "r²SCAN+U+rVV10 (U = 2.4 eV on Ni and 1.7 eV on Mn)", "program": "dft", "known_error": "On oxides and halides with a U in our tests, it told rightly whether a magnet has a net moment or is an antiferromagnet in 158 of 184, missed measured ordered moments by 0.3 μB on average, and gave an order to 10 of 11 that really have none. Its competing phases and elements may have used any of our builds. Put on one zero, their energies agreed within 0.13 meV per atom in nine of ten, but about one magnetic run in fifty ended in another state."}, "notes": ["The moments are spins alone, and a site's is that within a sphere whose radius is about 0.4 of its atom's shortest bond.", "A label such as O2 counts that element's sites, in the structure's order.", "In our tests on oxides, the gap in r²SCAN with a U missed measured ones by 0.5 eV on average, and was about as often too wide as too narrow.", "The nearest spins form triangles, whose three spins can't all be opposed. So a non-collinear order, which this search leaves out, may be lower."], "caution": "Some of these results are doubtful; see the notes after them.", "structure": {"cell": {"a": 3.373, "c": 10.367}, "sites": [["Ni", "1a", 0, 0, 0], ["Mn", "1b", "1/3", "2/3", 0.4945], ["O", "1c", "2/3", "1/3", 0.4094], ["O", "1c", "2/3", "1/3", 0.9212], ["H", "1c", "2/3", "1/3", 0.316], ["H", "1c", "2/3", "1/3", 0.8277], ["Cl", "1a", 0, 0, 0.6558], ["Cl", "1b", "1/3", "2/3", 0.1425]], "relaxed_in": "r²SCAN+U+rVV10 (U = 2.4 eV on Ni and 1.7 eV on Mn)", "starting_structure": "a calculated one from the Open Quantum Materials Database"}, "values": {"magnetic_order": "ferrimagnetic", "kind_of_order_is_decided_in_this_method": true, "net_moment_μB_per_formula_unit": 2.0, "magnetisation_T": 0.23, "site_moments_μB": {"Ni": 1.7, "Mn": [4.2, -4.2], "O2": 0.05, "Cl2": 0.11}, "list_of_orders": [{"order": "the ground state's order (spins opposed in none of the Ni–Ni pairs at 3.38 Å and 2/3 of the Mn–Mn pairs at 3.38 Å)", "energy_meV_per_magnetic_atom": -5.1}, {"order": "spins opposed in 2/3 of the Ni–Ni pairs at 3.38 Å, 2/3 of the Mn–Mn pairs at 3.38 Å and 2/3 of the Mn–Ni pairs at 5.58 Å", "energy_meV_per_magnetic_atom": -3.2}, {"order": "spins opposed in 2/3 of the Ni–Ni pairs at 3.38 Å, 2/3 of the Mn–Mn pairs at 3.38 Å and 1/3 of the Mn–Ni pairs at 5.58 Å", "energy_meV_per_magnetic_atom": -3.1}, {"order": "Mn opposed to Ni (spins opposed in none of the Ni–Ni pairs at 3.38 Å, none of the Mn–Mn pairs at 3.38 Å and all of the Mn–Ni pairs at 5.58 Å)", "energy_meV_per_magnetic_atom": -1.4}, {"order": "parallel spins", "energy_meV_per_magnetic_atom": 0}]}, "ground_state": {"method": "r²SCAN+U+rVV10", "program": "dft", "energy_above_hull_meV_per_atom": 37}, "notes_on_the_results": {"notes": ["By their coarse meshes of k-points, the list's energies can be several meV off.", "Spins are opposed in 2/3 of the Mn–Mn pairs at 3.37 Å and in none of the Ni–Ni pairs at 3.37 Å.", "This is the lowest state found from ten collinear starts. The list's distances and energies, per Ni or Mn atom, are from rougher runs with fewer k-points, on the structure relaxed from parallel spins. With the two compared states relaxed and with the full k-points, this state lies 5.5 meV per Ni or Mn atom below parallel spins. The list leaves out further states, from −1.1 up.", "In its magnetic order, a distortion shifts atoms by up to 0.02 Å, which is averaged out in the structure that is given."]}}